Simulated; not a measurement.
{"formula": "EuPdSi", "space_group": "P2_13", "property": "magnetic moments under pressure", "method": {"name": "r²SCAN, from cells of slightly less and more volume with the shape and atoms relaxed, at 0 K", "program": "dft", "known_error": "In our tests of r²SCAN on three strongly magnetic metals, the net moment's fall with pressure was within 12% of the measured one in two of them, but three times too small in YFe₂, and in 29 crystals whose d ln m/d ln V was 1 or more, another meta-GGA found no magnetic order in half, and typically differed by a factor of two in the rest."}, "notes": ["The remaining notes are on the crystal's structure and ground state.", "r²SCAN puts Eu's filled 4f levels too high, which narrows the gap of a compound of divalent Eu or closes it, and its volume can be 5% too small.", "r²SCAN can choose the wrong magnetic order in a metal."], "caution": "The crystal's structure or ground state is in some doubt; see the notes after the results.", "structure": {"cell": {"a": 6.425}, "sites": [["Eu", "4a", 0.1241, 0.1241, 0.1241], ["Pd", "4a", 0.4135, 0.4135, 0.4135], ["Si", "4a", 0.8313, 0.8313, 0.8313]], "relaxed_in": "r²SCAN", "starting_structure": "a calculated one from the Materials Project"}, "values": {"log_moment_slope_with_log_volume": 0.04, "hydrostatic_bulk_modulus_GPa": 80.8}, "ground_state": {"method": "r²SCAN", "program": "dft", "energy_above_hull_meV_per_atom": 0, "magnetic_order": "ferromagnetic", "kind_of_order_is_decided_in_this_method": false}, "notes_on_the_results": {"notes": ["With 2% less and more volume (steps of 0.02 in ln V), and the shape and atoms relaxed, in the same magnetic order, the pressure changes by +1.69 and −1.54 GPa, which is a bulk modulus of 80.8 GPa.", "The integral of the spin density's size, which is 2.36 μB per atom, changes by −0.08% when squeezed and by +0.08% when stretched, so d ln m/d ln V is 0.04. The net moment changes by −0.005 and +0.005 μB per formula unit.", "The remaining notes are on the crystal's structure and ground state.", "The magnetic order is undecided, since the lowest states are too close to rank with confidence."]}, "run_times": {"this_property": ["r²SCAN relaxation in a fixed cell, 3 runs (12 atoms, 432 k-points, spin-polarised): from 36 s (2 steps) to 59 s (3 steps) on 16 vCPUs (AMD EPYC), summing to 2.4 min."]}}